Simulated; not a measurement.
{"formula": "La2MgN2Cl2", "space_group": "I4/mmm", "property": "relaxed structure and formation energy", "method": {"name": "r²SCAN", "program": "dft", "known_error": "On compounds other than oxides and halides in our tests, it missed measured formation enthalpies by 0.06 eV per atom and volumes by 1.6% on average. Its competing phases and elements may have used any of our builds. Put on one zero, their energies agreed within 0.13 meV per atom in nine of ten, but about one magnetic run in fifty ended in another state."}, "notes": ["A learned potential took the relaxation's first steps, and DFT finished it. No distortion of lower symmetry was looked for, except any that an order of spins or orbitals brings, so the crystal may be unstable against one.", "The hull is built from a list of measured and predicted phases of these elements, in the same method. Most of those were relaxed by a learned potential and then loosely by DFT, which in a few left the potential's cell as it was.", "Our list of phases has no other structure of this formula, so none was compared."], "values": {"formation_energy_eV_per_atom": -1.925, "energy_above_hull_meV_per_atom": 45, "cohesive_energy_eV_per_atom": 5.03, "band_gap_eV": 0.95, "gap_is_direct": false, "least_direct_gap_eV": 1.56, "density_g_per_cm3": 5.1, "volume_Å3_per_atom": 18.66, "magnetic_order": "none", "dimensions_of_bonding": 3, "is_polar": false, "nearest_neighbours_Å": {"Mg–N": 2.08, "La–N": 2.58, "Mg–Cl": 2.83}, "neighbours": {"La": "4 N at 2.58 Å, 1 La at 3.06 Å and 5 Cl (4 at 3.21 and 1 at 3.22 Å)", "Mg": "4 N at 2.08 Å and 2 Cl at 2.83 Å [MgN₄Cl₂ octahedron, uneven bonds]", "N": "2 Mg at 2.08 Å (180° apart) and 4 La at 2.58 Å", "Cl": "1 Mg at 2.83 Å and 5 La (4 at 3.21 and 1 at 3.22 Å)"}, "shortest_distances_of_other_pairs_Å": {"La–Mg": 3.31}, "lowest_mixture_of_other_formulas": [{"formula": "La2NCl3", "space_group": "Ibam", "share_of_atoms": 0.571, "formation_energy_eV_per_atom": -2.554, "structure_is_from": "the Materials Project"}, {"formula": "Mg3N2", "space_group": "Ia-3", "share_of_atoms": 0.238, "formation_energy_eV_per_atom": -0.922, "structure_is_from": "the Materials Project"}, {"formula": "LaN", "space_group": "I4mm", "share_of_atoms": 0.191, "formation_energy_eV_per_atom": -1.531, "structure_is_from": "our own calculations"}], "energy_above_that_mixture_meV_per_atom": 45}, "structure": {"cell": {"a": 4.152, "c": 15.153}, "sites": [["La", "4e", 0, 0, 0.3992], ["Mg", "2a", 0, 0, 0], ["N", "4c", 0, 0.5, 0], ["Cl", "4e", 0, 0, 0.1864]], "relaxed_in": "r²SCAN", "before_relaxation": {"source": "a calculated one from the Alexandria database", "space_group": "I4/mmm", "cell": {"a": 4.166, "c": 15.259}, "sites": [["La", "4e", 0, 0, 0.3996], ["Mg", "2a", 0, 0, 0], ["N", "4c", 0, 0.5, 0], ["Cl", "4e", 0, 0, 0.1861]]}}, "notes_on_the_results": {"notes": ["Through its 4 N and 5 Cl, La shares faces with 5 La and 4 Mg, edges with 4 La, and corners with 8 La and 1 Mg. Through its 4 N and 2 Cl, Mg shares faces with 8 La, and corners with 2 La and 4 Mg (Mg–N–Mg 180°).", "The formation energy is relative to double hcp La, hcp Mg, N₂ molecules and Cl₂ molecules.", "The LaN in the mixture lies 12 meV per atom below a measured form, which is in space group Fm-3m (COD 1537959).", "No moments survive from a start with parallel spins.", "The band gap is indirect, from the zone-boundary point k = (0.5, 0.5, 0.5) to the zone-boundary point k = (0, 0, 1). The least direct gap lies at the zone-boundary point k = (0, 0, 1). Here k is in the reciprocal axes of the conventional cell.", "At its size, the gap in r²SCAN is typically 20 to 40% too narrow, by our tests, and can be under half the real one."]}, "run_times": {"relaxation_and_ground_state": ["The learned potential PET-MAD, first guess at the structure, which DFT may not use (7 atoms): 12 s on 4 vCPUs (AMD EPYC).", "r²SCAN single point, 2 runs (7 atoms): 7 s (64 k-points, spin-polarised) and 11 s (400 k-points) on 4 vCPUs (Intel Xeon).", "r²SCAN relaxation (7 atoms, 147 k-points, 6 steps): 11 s on 4 vCPUs (Intel Xeon).", "r²SCAN single point with band energies, 2 runs (7 atoms, 243 k-points): 9 s (bands at 16 k-points) and 15 s (bands at 111 k-points) on 4 vCPUs (Intel Xeon).", "Together these used 4.3 vCPU-minutes."]}}